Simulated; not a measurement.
{"formula": "FePt9Sn2", "space_group": "P4/mmm", "property": "magnetic moments under pressure", "method": {"name": "r²SCAN, from cells of slightly less and more volume with the shape and atoms relaxed, at 0 K", "program": "dft", "known_error": "In our tests of r²SCAN on three strongly magnetic metals, the net moment's fall with pressure was within 12% of the measured one in two of them, but three times too small in YFe₂, and in 29 crystals whose d ln m/d ln V was 1 or more, another meta-GGA found no magnetic order in half, and typically differed by a factor of two in the rest."}, "notes": ["The values leave out spin–orbit coupling.", "The remaining notes are on the crystal's structure and ground state.", "r²SCAN puts the magnetic metals Cr, Fe and Co too low in energy beside many of their compounds, so one that has been made can seem unstable, most of all where that element is among its competing phases.", "r²SCAN can give a metal moments that are too large, or that the real one lacks, and can choose the wrong order."], "structure": {"cell": {"a": 3.976, "c": 11.969}, "sites": [["Fe", "1a", 0, 0, 0], ["Pt", "1c", 0.5, 0.5, 0], ["Pt", "2e", 0, 0.5, 0.5], ["Pt", "2h", 0.5, 0.5, 0.3301], ["Pt", "4i", 0, 0.5, 0.1573], ["Sn", "2g", 0, 0, 0.3275]], "relaxed_in": "r²SCAN", "starting_structure": "a calculated one from the Alexandria database"}, "values": {"log_moment_slope_with_log_volume": 0.24, "hydrostatic_bulk_modulus_GPa": 229}, "ground_state": {"method": "r²SCAN", "program": "dft", "energy_above_hull_meV_per_atom": 7, "magnetic_order": "antiferromagnetic"}, "notes_on_the_results": {"notes": ["With 2% less and more volume (steps of 0.02 in ln V), and the shape and atoms relaxed, in the same magnetic order, the pressure changes by +4.83 and −4.34 GPa, which is a bulk modulus of 229 GPa. Each 1% of volume changes a by 0.32% and c by 0.35%.", "The integral of the spin density's size, which is 0.36 μB per atom, changes by −0.49% when squeezed and by +0.47% when stretched, so d ln m/d ln V is 0.24."]}, "run_times": {"this_property": ["r²SCAN relaxation in a fixed cell, 6 runs (24 atoms, 270 k-points, spin-polarised): from 70 s (2 steps) to 4.0 min (3 steps) on 16 vCPUs, summing to 13 min."]}}